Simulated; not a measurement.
{"formula": "Ba3NiTa2O9", "space_group": "P-3m1", "property": "relaxed structure and ground state", "method": {"name": "PBEsol", "program": "dft", "in_general": "The crystal is relaxed with density functional theory in a plane-wave PAW code, using PBEsol, a GGA functional, with spin. DFT starts from a learned potential's guess (PET-MAD or PET-OMat) where that lies near the starting structure, and from the starting structure too where the guess goes far. A few collinear magnetic orders are tried wherever a moment survives, and the relaxation keeps the starting symmetry unless such an order lowers it. All this is at 0 K, for perfectly ordered crystals, without zero-point energy, spin–orbit coupling, a Hubbard U or long-range dispersion forces."}, "values": {"volume_Å3_per_atom": 13.26, "density_g_per_cm3": 8.15, "formation_energy_eV_per_atom": -2.806, "band_gap_eV": 1.55, "least_direct_gap_eV": 1.55, "magnetic_order": "antiferromagnetic", "net_spin_moment_μB_per_formula_unit": 0.0, "largest_atomic_spin_moment_μB": 1.58}, "structure": {"cell": {"a": 5.715, "c": 7.034}, "sites": [["Ba", "1a", 0, 0, 0], ["Ba", "2d", "1/3", "2/3", 0.3396], ["Ni", "1b", 0, 0, 0.5], ["Ta", "2d", "1/3", "2/3", 0.8225], ["O", "3e", 0.5, 0, 0], ["O", "6i", 0.1698, 0.8302, 0.6732]], "relaxed_in": "PBEsol", "starting_structure": "a measured one from the Crystallography Open Database", "before_relaxation": {"space_group": "P-3m1", "cell": {"a": 5.755, "c": 7.075}, "sites": [["Ba", "1a", 0, 0, 0], ["Ba", "2d", "1/3", "2/3", 0.3365], ["Ni", "1b", 0, 0, 0.5], ["Ta", "2d", "1/3", "2/3", 0.8226], ["O", "3e", 0.5, 0, 0], ["O", "6i", 0.1695, 0.8305, 0.6743]]}}, "measured": ["Measured at an unlisted temperature: a = 5.755 Å and c = 7.075 Å (Lufaso, Chemistry of Materials, 2004; COD 4000402). The relaxed volume is 2.0% smaller. In the measured cell, the relaxed fractional coordinates put every atom within 0.03 Å of its measured place."], "notes_on_the_results": {"notes": ["Relaxed Ba₃NiTa₂O₉: space group P-3m1, 15 atoms in the primitive cell, 13.26 Å³ per atom, 8.15 g/cm³", "Neighbours: Ba1 has 12 O (6 at 2.85 and 6 at 2.86 Å) [BaO₁₂ cuboctahedron]. Ba2 has 12 O (3 at 2.85, 6 at 2.86 and 3 at 2.90 Å) [BaO₁₂ cuboctahedron]. Ni has 6 O at 2.08 Å [NiO₆ octahedron]. Ta has 6 O (3 at 1.93 and 3 at 2.07 Å) [TaO₆ octahedron]. O1 has 2 Ta at 2.07 Å (180° apart) and 4 Ba (2 at 2.86 and 2 at 2.90 Å). O2 has 1 Ta at 1.93 Å, 1 Ni at 2.08 Å (Ta–O–Ni 177°) and 4 Ba (2 at 2.85 and 2 at 2.86 Å). The shortest Ba–Ta distance is 3.40 Å, Ba–Ni 3.49 Å and Ba–Ba 4.00 Å.", "Formation energy: −2.806 eV per atom, from bcc Ba (space group Im-3m), ferromagnetic fcc Ni (space group Fm-3m), bcc Ta (space group Im-3m) and O₂ molecules.", "Magnetism: antiferromagnetic, with no net moment. Spins are opposed in 2/3 of the Ni–Ni pairs at 5.71 Å and in none at 7.03 Å. The spins form alternating (100) layers, 4.9 Å apart. The moments within atomic spheres, whose radii are about 0.4 of each atom's shortest bond and so grow with it, are Ni ±1.58, O2 ±0.06 μB.", "This is the lowest state found from five collinear starts. On the structure relaxed from parallel spins, rougher runs with fewer k-points give the states these energies in meV per Ni, by the share of Ni–Ni pairs that are opposed: this order (2/3 at 5.71 Å and none at 7.03 Å), −6.7; none at 5.71 Å and all at 7.03 Å, −3.5; 2/3 at 5.71 Å and all at 7.03 Å, −2.7; parallel, 0. With the full k-points, and relaxed only where that promised a gain, this state lies 3.8 meV per Ni below parallel spins. This order promised next to none, so its structure is the one to which the parallel start relaxed. The list leaves out the state without moments, which lies at +910.", "Band gap (PBEsol): 1.55 eV, direct. That is in the zone of the magnetic cell, which is twice as large as the crystal's primitive cell and folds its bands."]}, "run_times": {"this_calculation": ["PBEsol single point, 9 runs: from 4 s (15 atoms, 36 k-points, light settings) to 33 s (15 atoms, 288 k-points, spin-polarised) on 4 vCPUs, summing to 2.1 min.", "PBEsol single point (30 atoms, 144 k-points, spin-polarised): 23 s on 16 vCPUs (AMD EPYC).", "PBEsol relaxation (15 atoms, 4×4×4 k-mesh, spin-polarised, 7 steps): 37 s on 4 vCPUs (Intel Xeon).", "PBEsol single point (30 atoms, 96 k-points, spin-polarised): 99 s on 16 vCPUs (AMD EPYC).", "PBEsol single point with band energies, 2 runs (30 atoms, 144 k-points, spin-polarised): 20 s (bands at 36 k-points) and 51 s (bands at 72 k-points) on 16 vCPUs (AMD EPYC).", "Together these used 62 vCPU-minutes."]}}